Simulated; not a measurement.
{"formula": "MnPd7Sb2", "space_group": "I4/mmm", "property": "orbital make-up of the electronic states", "method": {"name": "r²SCAN, with Löwdin's projections of the states", "program": "our DFT code", "known_error": "In our tests on 61 crystals, our DFT code and VASP agreed within 0.05 eV on a centre and 1 point on a share nine times in ten, but another choice of orbitals often changes a share by 10 to 60% of itself, and typically moves a centre by 0.1 eV, or by 0.3 for an early metal's d and 0.7 for a metal's p."}, "notes": ["Our DFT code projects the states on free atoms' orbitals, made orthogonal by Löwdin's method, and our own script averages over energy, so counts and shares are approximate.", "A shell's centre is the mean energy of the middle 80% of its filled states, over all its element's atoms, and its marks are the means around their 10% and 90% points. Its count includes its share of the bonds, so a formally empty shell has one too.", "Energies are from the Fermi level, and states are counted down to −12 eV, or −17 for Sb 5s and Sb 5p. A shell may have gaps between its marks, so its centre is a mean and needn't be a level. Weight in a distant band can pull a mark far out, and the centre too.", "Densities of states are of both spins, and are converged to about 5%, except beside narrow peaks and in dips. Those at the Fermi level are averaged over about 0.1 eV, so beside a steep edge they take in its tail.", "The rest of the states lies in shells that aren't named, such as most elements' outer s, or in no orbital, as between the atoms. Most metals' empty p shells aren't projected on, so their neighbours' counts and shares take in part of that weight.", "These states are calculated without spin–orbit coupling, which would split Sb 5p.", "The remaining notes are on the crystal's structure and ground state.", "r²SCAN can give a metal moments that are too large, or that the real one lacks, and can choose the wrong order."], "caution": "The crystal's structure or ground state is in some doubt; see the notes after the results.", "values": {"filled_shells": {"Mn 3d": {"electrons_per_atom": 5.4, "centre_eV": -3.02, "lower_mark_eV": -4.6, "upper_mark_eV": -1.2}, "Pd 4d": {"electrons_per_atom": 9.4, "centre_eV": -3.03, "lower_mark_eV": -4.9, "upper_mark_eV": -1.3}, "Sb 5s": {"electrons_per_atom": 1.6, "centre_eV": -10.2, "lower_mark_eV": -11.2, "upper_mark_eV": -3.2}, "Sb 5p": {"electrons_per_atom": 3.2, "centre_eV": -4.24, "lower_mark_eV": -6.0, "upper_mark_eV": -0.8}}, "states_at_the_fermi_level_per_eV_per_atom": 0.32, "mean_states_per_eV_per_atom_in_ranges_from_the_fermi_level": {"−1.5 to 0 eV": 0.77, "−0.3 to 0 eV": 0.33, "0 to 0.3 eV": 0.35, "0 to 1.5 eV": 0.36}, "shares_at_the_fermi_level_percent": {"Pd 4d": 40, "Sb 5p": 27, "Mn 3d": 6, "Sb 5s": 3, "the rest": 24}, "states_at_the_fermi_level_per_eV_per_atom_of_its_element": {"Mn 3d": 0.19, "Pd 4d": 0.18, "Sb 5s": 0.047, "Sb 5p": 0.43}}, "structure": {"cell": {"a": 4.001, "c": 21.828}, "sites": [["Mn", "2a", 0, 0, 0], ["Pd", "2b", 0, 0, 0.5], ["Pd", "4d", 0, 0.5, 0.25], ["Pd", "8g", 0, 0.5, 0.0878], ["Sb", "4e", 0, 0, 0.3331]], "relaxed_in": "r²SCAN", "starting_structure": "a calculated one from the Alexandria database"}, "ground_state": {"method": "r²SCAN", "program": "our DFT code", "energy_above_hull_meV_per_atom": 52, "magnetic_order": "ferromagnetic", "kind_of_order_is_decided_in_this_method": false}, "notes_on_the_results": {"notes": ["Within 1.5 eV of the Fermi level the density of states, per eV and atom and averaged over about 0.1 eV, is highest (1.52) at −1.40 eV. Within 1.5 eV of the Fermi level it is lowest (0.26) at +1.00 eV.", "The remaining notes are on the crystal's structure and ground state.", "The magnetic order is undecided, since the lowest states are too close to rank with confidence."]}, "run_times": {"this_property": ["Our DFT code, r²SCAN single point with density of states (10 atoms, 9×9×9 k-mesh, 17×17×17 k-mesh for the density of states, spin-polarised): 81 s on 16 vCPUs (AMD EPYC)."]}}